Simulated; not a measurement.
{"formula": "ZrSn2O6", "space_group": "P-31m", "property": "band gap", "method": {"name": "HSE06, without phonons or spin–orbit coupling, but for the values that name the coupling", "program": "dft"}, "notes": ["The change that spin–orbit coupling makes to the gap is from HSE06 made self-consistent with it."], "values": {"band_gap_eV": 5.02, "gap_type": "direct", "valence_top_at": "Γ", "conduction_bottom_at": "Γ", "least_direct_gap_eV": 5.02, "band_gap_with_spin_orbit_eV": 5.02, "least_direct_gap_with_spin_orbit_eV": 5.02}, "structure": {"cell": {"a": 5.266, "c": 4.579}, "sites": [["Zr", "1a", 0, 0, 0], ["Sn", "2d", "1/3", "2/3", 0.5], ["O", "6k", 0.3358, 0, 0.2594]], "relaxed_in": "r²SCAN", "starting_structure": "a calculated one from the Alexandria database"}, "ground_state": {"method": "r²SCAN", "program": "dft", "energy_above_hull_meV_per_atom": 99, "band_gap_eV": 3.95, "band_gap_with_spin_orbit_eV": 3.95, "magnetic_order": "none"}, "notes_on_the_results": {"on_the_method": {"known_error": "In our tests on crystals other than halides to which it gave 4 to 6 eV, HSE06 missed 14 measured band gaps by 0.4 eV on average, nearly always too narrow, and 28 edges of absorption by as much, either way."}}, "run_times": {"this_property": ["HSE06 single point with band energies (9 atoms, 4×4×4 k-mesh, bands at 2 k-points): 10 s on 16 vCPUs (AMD EPYC).", "HSE06 single point (9 atoms, 4×4×4 k-mesh): 8 s on 16 vCPUs (AMD EPYC).", "HSE06+SOC single point (9 atoms, 4×4×4 k-mesh): 19 s on 16 vCPUs (AMD EPYC).", "Together these used 9.9 vCPU-minutes."]}}